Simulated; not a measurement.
{"material": "amorphous SiO₂/largely crystalline HfO₂ with an oxide layer of 50% Mo and 50% Tm", "family": "dipole layers between amorphous silica and largely crystalline hafnia", "design": {"dopant": "Mo", "codopant": "Tm", "share": 50}, "added_cations_1e14_per_cm2": {"Mo": 3.63, "Tm": 3.63}, "method": "Learned potentials made this structure. NEP89 quenched the two films, and PET-MAD relaxed them, and then, with every mass set to 25 u, melted the middle of the stack at 5000 K, held it at 3200 K for 4.5 ps, cooled it to 1400 K in 9 ps and then to 100 K, and relaxed it. r²SCAN in our DFT code at 500 eV (PAW, Γ point, dipole correction) then relaxed it for up to 12 steps, towards 0.12 eV/Å. Atoms tagged 0 stayed where the potentials put them, and those tagged 2 moved as one body. The undoped stacks' and crystalline oxides' values were calculated beforehand in our DFT code, with the same PAW files. A threshold shift is the vacuum step of a blank, which is the same stack with a layer of HfO₂, less this stack's. The learned potential is poor for open 4f shells, so it melted Lu in place of Tm, and only the DFT relaxation tells the two apart. There Tm is trivalent, with its 4f electrons held in the core, so their levels are left out of the gap.", "check_against_measurements": "This method missed its check: for six elements, differences between mean shifts were 0.32 V off, where 0.25 was allowed and predicting no change gives 0.44. That supports a large change's direction, and not its size. The other quantities are unchecked. No measured shift was compared for Mo. No measured shift was compared for Tm.", "limits": "There is no silicon channel, gate metal or fixed charge, and the layer was put at the interface by hand. The potentials have no explicit long-range electrostatics. PET-MAD's energies favour large dipoles more than r²SCAN's do, so it probably exaggerates differences between layers. The slab's free faces can set its gap. The melt's height is fixed by an assumed volume for each oxide, which the added thickness mostly repeats.", "note": "This is one small glass. Its step scatters from glass to glass by 0.6 to 1.2 V, depending on the layer, so only the mean of many is a prediction. A state's shares are as our DFT code divides it among the atoms, and another division would give other shares.", "caution": "Some of these results are doubtful; see the notes after them.", "zero_of_the_shifts": "The blank only adds HfO₂ to HfO₂, which should shift nothing, yet its vacuum step lies 0.26 ± 0.05 V from that of the stack with no layer, for an unknown cause. So the zero of these shifts is unsure by about that much, and those from the blank were mostly more negative than the measured ones. This layer's mean shift is negative from the blank and positive from the stack with no layer, so the calculation doesn't show which way it moves a threshold.", "threshold_shift_of_all_cells_V": {"mean": -0.023, "standard_error": 0.073, "cells": 126, "mean_from_the_stack_with_no_layer": 0.239}, "r2SCAN": {"vacuum_step_hafnia_less_silica_eV": -2.493, "slab_gap_eV": 1.205, "highest_filled_state_shares": {"O": 0.95, "Si": 0.04, "Hf": 0.0, "Tm": 0.01, "Mo": 0.0}, "lowest_empty_state_shares": {"O": 0.37, "Si": 0.0, "Hf": 0.04, "Tm": 0.0, "Mo": 0.58}, "threshold_shift_V": 0.632, "largest_force_left_eV_per_angstrom": 0.11, "dopants": {"Mo": {"effective_coordination_number": 4.2, "oxygen_bond_angstrom": 1.803, "share_of_its_oxygens_on_Si": 0.16, "share_of_its_oxygens_on_Hf": 0.63}, "Tm": {"effective_coordination_number": 5.37, "oxygen_bond_angstrom": 2.212, "share_of_its_oxygens_on_Si": 0.43, "share_of_its_oxygens_on_Hf": 0.43}}, "Si_O_Si_bridges": 40, "oxygens_on_one_Si": 15, "O_O_bonds": 0}, "structure_from_the_learned_potentials": {"cell_angstrom": [10.5, 10.5, 30.0], "elements": "O O O O Si O Si O O O O O Si O O Si Si Si O Si Si O O O Si O Si O O Si O O O Si O O O O O Si Si O O Si O O O O O Si Si O O O O O O Si Si O Si O O O Si Si O O Si O O Si O Hf Hf O O O O O O O O O O O O Hf O O Hf Hf O O O Hf Hf O O Hf O Hf Hf O Hf Hf Hf Hf O O Hf O Hf O O O O O O O O O O Hf O O O O Hf Hf Hf Hf O O O O Hf O Hf O O Hf O O O O O O O Tm Tm O Mo O O Mo Tm O O O O Mo O O O Mo O O O Tm", "tags": "01001111001000010100011011110001001000001110110010001011111100011010110121211222221112211222122211121112112111222212111121112122211212222221211111111111111111111111111111", "positions_angstrom": [[7.958, 3.794, 7.675], [8.02, 6.667, 10.148], [5.118, 6.359, 5.375], [9.864, 5.05, 6.124], [2.887, 9.738, 9.609], [0.615, 2.814, 9.613], [2.674, 4.678, 11.113], [9.9, 9.535, 12.91], [9.252, 0.925, 7.826], [0.346, 1.408, 5.693], [6.598, 4.587, 12.13], [6.62, 9.999, 7.689], [1.799, 3.466, 8.637], [5.679, 4.941, 7.463], [5.818, 0.955, 5.516], [10.465, 3.376, 12.217], [1.825, 1.175, 6.371], [10.099, 8.001, 12.301], [1.164, 7.209, 6.582], [4.845, 2.131, 6.066], [5.746, 4.946, 5.831], [6.639, 3.524, 9.77], [6.167, 8.657, 10.067], [1.703, 10.051, 6.376], [0.793, 1.39, 10.388], [5.306, 4.721, 14.377], [5.173, 5.047, 12.796], [6.913, 1.974, 11.906], [5.318, 7.782, 7.704], [0.31, 5.913, 7.156], [3.46, 8.271, 6.03], [3.482, 0.335, 16.205], [8.858, 8.914, 8.855], [5.643, 9.071, 8.638], [2.974, 9.024, 11.012], [2.117, 8.838, 8.455], [7.311, 4.863, 5.366], [4.976, 3.59, 5.314], [1.847, 2.175, 7.659], [2.095, 8.552, 6.856], [9.226, 7.429, 9.46], [8.828, 7.121, 12.853], [7.672, 0.562, 9.928], [9.296, 1.217, 6.196], [8.967, 3.58, 11.484], [2.955, 3.851, 9.702], [4.357, 10.012, 8.956], [9.771, 6.56, 8.181], [5.086, 6.65, 12.535], [6.4, 3.652, 8.147], [5.002, 7.804, 6.104], [8.697, 2.614, 5.62], [10.267, 7.873, 10.698], [8.28, 0.032, 5.647], [10.175, 0.272, 10.114], [0.509, 1.854, 11.954], [2.728, 6.23, 10.889], [8.968, 10.485, 9.094], [7.174, 0.469, 11.427], [4.117, 5.681, 16.491], [6.719, 10.214, 6.051], [3.318, 1.574, 5.793], [5.481, 2.404, 7.576], [0.841, 7.282, 13.09], [9.939, 10.066, 14.456], [8.514, 4.124, 6.178], [2.187, 0.696, 9.955], [6.064, 8.851, 5.427], [7.343, 3.452, 11.244], [9.59, 6.693, 16.771], [1.253, 4.799, 7.888], [5.033, 4.407, 15.922], [6.26, 2.392, 22.862], [6.328, 7.706, 19.297], [7.725, 2.39, 24.255], [5.082, 9.286, 19.022], [6.974, 1.908, 19.316], [1.007, 5.893, 22.865], [1.007, 9.397, 22.862], [1.01, 2.396, 22.872], [8.983, 9.406, 22.664], [3.771, 7.646, 24.621], [9.895, 2.385, 18.836], [2.174, 8.03, 17.226], [1.348, 5.883, 15.477], [6.577, 4.138, 24.684], [3.734, 9.407, 22.665], [0.541, 0.607, 19.005], [7.504, 4.006, 20.762], [3.769, 4.144, 24.632], [5.147, 7.641, 23.155], [7.73, 5.889, 24.254], [9.327, 4.053, 16.416], [1.332, 7.645, 24.674], [8.985, 2.393, 22.672], [5.141, 0.643, 23.154], [6.131, 4.095, 19.191], [2.06, 2.007, 19.337], [2.436, 7.603, 20.744], [10.391, 0.646, 23.157], [4.505, 0.706, 21.03], [3.599, 5.869, 20.469], [3.728, 9.364, 20.572], [6.582, 7.64, 24.68], [1.288, 7.714, 19.094], [3.025, 2.174, 17.347], [7.73, 9.394, 24.251], [3.593, 2.57, 20.565], [10.122, 0.798, 20.879], [2.034, 9.756, 19.547], [2.479, 5.893, 24.251], [6.257, 9.392, 22.865], [2.478, 2.394, 24.259], [9.017, 4.144, 24.628], [10.092, 4.015, 20.959], [1.326, 0.643, 24.683], [6.578, 0.69, 16.761], [4.236, 3.367, 18.753], [1.547, 3.582, 17.084], [4.953, 4.116, 21.013], [9.016, 0.642, 24.629], [10.388, 6.348, 19.644], [1.022, 9.687, 14.882], [8.728, 5.66, 20.567], [6.574, 0.643, 24.68], [10.284, 9.148, 18.436], [3.768, 0.646, 24.628], [1.329, 4.147, 24.686], [10.394, 7.646, 23.152], [8.847, 2.397, 20.518], [8.756, 8.577, 17.276], [10.393, 4.142, 23.16], [7.776, 7.364, 20.525], [8.984, 5.895, 22.668], [9.022, 7.647, 24.621], [3.737, 5.89, 22.668], [2.478, 9.397, 24.249], [3.734, 2.398, 22.673], [5.142, 4.139, 23.159], [7.229, 7.225, 17.469], [6.258, 5.888, 22.869], [0.241, 2.596, 15.76], [4.946, 7.676, 21.003], [3.401, 10.286, 13.458], [1.912, 2.025, 14.627], [7.495, 9.532, 18.628], [10.267, 3.805, 13.814], [1.177, 4.359, 11.746], [7.772, 5.77, 15.099], [9.986, 5.933, 14.25], [0.983, 4.219, 19.155], [9.734, 1.128, 14.781], [2.472, 0.314, 14.774], [3.275, 7.659, 14.699], [4.244, 3.041, 16.057], [6.177, 0.466, 18.374], [2.981, 7.597, 12.369], [2.356, 5.955, 18.792], [7.088, 9.727, 12.335], [6.346, 4.418, 16.932], [3.878, 4.265, 12.18], [2.717, 6.783, 16.071], [5.288, 5.942, 19.178], [4.503, 1.039, 18.388], [2.392, 4.226, 20.781], [8.21, 5.436, 16.753], [7.988, 5.058, 18.656], [1.018, 1.106, 17.024], [8.991, 9.198, 15.45], [6.891, 7.57, 11.648]]}, "structure_after_r2SCAN": {"cell_angstrom": [10.5, 10.5, 30.0], "elements": "O O O O Si O Si O O O O O Si O O Si Si Si O Si Si O O O Si O Si O O Si O O O Si O O O O O Si Si O O Si O O O O O Si Si O O O O O O Si Si O Si O O O Si Si O O Si O O Si O Hf Hf O O O O O O O O O O O O Hf O O Hf Hf O O O Hf Hf O O Hf O Hf Hf O Hf Hf Hf Hf O O Hf O Hf O O O O O O O O O O Hf O O O O Hf Hf Hf Hf O O O O Hf O Hf O O Hf O O O O O O O Tm Tm O Mo O O Mo Tm O O O O Mo O O O Mo O O O Tm", "tags": "01001111001000010100011011110001001000001110110010001011111100011010110121211222221112211222122211121112112111222212111121112122211212222221211111111111111111111111111111", "positions_angstrom": [[7.958, 3.794, 7.675], [8.041, 6.665, 10.143], [5.118, 6.359, 5.375], [9.864, 5.05, 6.124], [2.894, 9.735, 9.588], [0.619, 2.806, 9.618], [2.723, 4.668, 11.066], [9.945, 9.48, 12.794], [9.252, 0.925, 7.826], [0.346, 1.408, 5.693], [6.683, 4.616, 12.054], [6.62, 9.999, 7.689], [1.799, 3.466, 8.637], [5.679, 4.941, 7.463], [5.818, 0.955, 5.516], [10.538, 3.304, 12.136], [1.825, 1.175, 6.371], [10.169, 7.939, 12.23], [1.164, 7.209, 6.582], [4.845, 2.131, 6.066], [5.746, 4.946, 5.831], [6.664, 3.491, 9.76], [6.187, 8.678, 10.071], [1.703, 10.051, 6.376], [0.839, 1.355, 10.341], [5.355, 4.576, 14.25], [5.236, 5.002, 12.697], [6.978, 1.991, 11.916], [5.318, 7.782, 7.704], [0.31, 5.913, 7.156], [3.46, 8.271, 6.03], [3.533, -0.025, 16.102], [8.858, 8.914, 8.855], [5.643, 9.071, 8.638], [2.937, 9.019, 10.985], [2.117, 8.838, 8.455], [7.311, 4.863, 5.366], [4.976, 3.59, 5.314], [1.847, 2.175, 7.659], [2.095, 8.552, 6.856], [9.235, 7.426, 9.436], [8.896, 7.087, 12.818], [7.737, 0.569, 9.96], [9.296, 1.217, 6.196], [9.037, 3.566, 11.455], [2.978, 3.824, 9.673], [4.357, 10.012, 8.956], [9.771, 6.56, 8.181], [5.137, 6.611, 12.506], [6.4, 3.652, 8.147], [5.002, 7.804, 6.104], [8.697, 2.614, 5.62], [10.321, 7.816, 10.637], [8.28, 0.032, 5.647], [10.243, 0.225, 10.063], [0.568, 1.786, 11.911], [2.776, 6.216, 10.846], [8.996, 10.478, 9.084], [7.203, 0.482, 11.441], [4.184, 5.285, 16.431], [6.719, 10.214, 6.051], [3.318, 1.574, 5.793], [5.481, 2.404, 7.576], [0.911, 7.23, 13.024], [9.89, 9.928, 14.356], [8.514, 4.124, 6.178], [2.246, 0.716, 9.915], [6.064, 8.851, 5.427], [7.408, 3.445, 11.204], [9.618, 6.497, 16.335], [1.253, 4.799, 7.888], [5.105, 4.094, 15.741], [6.296, 2.027, 22.599], [6.386, 7.359, 19.073], [7.761, 2.024, 23.991], [5.104, 8.918, 18.739], [7.029, 1.546, 19.054], [1.043, 5.527, 22.602], [1.043, 9.031, 22.598], [1.046, 2.03, 22.608], [9.019, 9.04, 22.401], [3.807, 7.281, 24.357], [9.942, 2.044, 18.581], [2.227, 7.748, 17.05], [1.45, 5.556, 15.319], [6.613, 3.772, 24.421], [3.77, 9.041, 22.402], [0.614, 0.291, 18.733], [7.558, 3.651, 20.55], [3.805, 3.779, 24.368], [5.183, 7.275, 22.892], [7.766, 5.524, 23.99], [9.49, 3.848, 16.375], [1.368, 7.28, 24.41], [9.021, 2.028, 22.409], [5.177, 0.277, 22.891], [6.23, 3.746, 18.958], [2.107, 1.694, 19.112], [2.503, 7.248, 20.488], [10.427, 0.28, 22.893], [4.6, 0.328, 20.798], [3.658, 5.509, 20.194], [3.774, 9.016, 20.316], [6.618, 7.275, 24.417], [1.324, 7.402, 18.866], [3.129, 1.862, 17.105], [7.766, 9.029, 23.987], [3.683, 2.198, 20.285], [10.169, 0.453, 20.619], [2.064, 9.433, 19.351], [2.515, 5.527, 23.987], [6.293, 9.026, 22.602], [2.514, 2.028, 23.996], [9.053, 3.779, 24.364], [10.142, 3.659, 20.705], [1.362, 0.277, 24.42], [6.47, 0.342, 16.518], [4.322, 3.049, 18.5], [1.68, 3.291, 16.876], [5.018, 3.749, 20.76], [9.052, 0.276, 24.366], [10.438, 6.012, 19.38], [0.906, 9.415, 14.877], [8.785, 5.298, 20.306], [6.61, 0.277, 24.416], [10.327, 8.835, 18.174], [3.804, 0.28, 24.364], [1.365, 3.781, 24.422], [10.43, 7.28, 22.889], [8.9, 2.037, 20.26], [8.8, 8.281, 17.022], [10.429, 3.776, 22.896], [7.845, 7.016, 20.27], [9.02, 5.53, 22.405], [9.058, 7.281, 24.358], [3.773, 5.525, 22.405], [2.514, 9.032, 23.986], [3.77, 2.032, 22.41], [5.178, 3.773, 22.896], [7.312, 6.846, 17.236], [6.294, 5.523, 22.605], [0.336, 2.439, 15.543], [5.008, 7.334, 20.744], [3.311, 9.789, 13.462], [2.023, 1.7, 14.472], [7.509, 9.194, 18.37], [10.379, 3.626, 13.765], [1.238, 4.336, 11.74], [7.886, 5.246, 14.815], [10.094, 5.815, 14.122], [1.032, 3.876, 18.91], [9.744, 0.988, 14.692], [2.416, -0.037, 14.747], [3.438, 7.274, 14.663], [4.376, 2.687, 15.808], [6.172, 0.112, 18.143], [3.059, 7.584, 12.349], [2.411, 5.643, 18.518], [7.129, 9.749, 12.366], [6.453, 4.09, 16.704], [3.947, 4.225, 12.086], [2.804, 6.408, 15.998], [5.379, 5.591, 18.951], [4.5, 0.718, 18.28], [2.475, 3.879, 20.503], [8.24, 5.149, 16.508], [8.071, 4.686, 18.437], [1.135, 0.821, 16.799], [8.839, 9.101, 15.281], [6.932, 7.575, 11.646]]}, "notes_on_the_results": {"known_limit": "Where our DFT code holds a lanthanide's 4f shell in the core, it uses pslibrary's PAW files with an added f projector. That projector was set by agreement with VASP, so a repeat in VASP isn't wholly independent. "}, "run_times": ["melt and quench of 2 cells with the learned potential PET-MAD, 64 runs (170 atoms): 2,460 to 6,256 s each on 4 vCPUs (AMD EPYC, Intel Xeon).", "r²SCAN relaxation in our DFT code, 127 runs (170 atoms): 142 to 1,276 s each on 16 vCPUs (AMD EPYC, Intel Xeon).", "HSE06 single point in our DFT code, 4 runs (170 atoms): 620 to 1,234 s each on 16 vCPUs (AMD EPYC, Intel Xeon)."]}